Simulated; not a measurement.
{"formula": "NiHf2N2", "space_group": "I4/mmm", "property": "Bader charges", "method": {"name": "r²SCAN, with Bader's analysis of the density", "program": "our DFT code", "known_error": "In our tests on over 100 crystals, our DFT code's and VASP's mean charges of an element differed by 0.01 e in the median, and by about 0.3 e at most, in perchlorates, where our DFT code's match a calculation with all the electrons."}, "notes": ["A Bader charge is not an oxidation state: in a salt it's usually smaller, and in an alloy it also counts how the atoms share the space.", "Our own script averages the atoms' charges, and gives any maximum of the density on a bond between two like atoms of a non-metal or metalloid to those atoms.", "Electrons between the atoms, as in an electride, count as an atom's unless the density has a maximum there.", "The values leave out spin–orbit coupling."], "structure": {"cell": {"a": 3.159, "c": 11.702}, "sites": [["Ni", "2a", 0, 0, 0], ["Hf", "4e", 0, 0, 0.3554], ["N", "4e", 0, 0, 0.1646]], "relaxed_in": "r²SCAN", "starting_structure": "a calculated one, made by putting other elements into a structure from the Materials Project or the Crystallography Open Database and relaxing it with the learned potential PET-OMat"}, "values": {"mean_charges_e": {"Ni": -0.44, "Hf": 2.04, "N": -1.81}, "mean_basin_volumes_Å3": {"Ni": 13.9, "Hf": 11.3, "N": 10.9}}, "ground_state": {"method": "r²SCAN", "program": "our DFT code", "energy_above_hull_meV_per_atom": 0, "magnetic_order": "none"}, "run_times": {"this_property": ["Our DFT code, r²SCAN single point with Bader charges (5 atoms, 1,728 k-points): 18 s on 4 vCPUs (AMD EPYC)."]}}